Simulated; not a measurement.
{"formula": "Cr2S2IBr", "space_group": "Pmm2", "property": "refractive index and optical absorption", "method": {"name": "r²SCAN+rVV10 by independent particles, moved to HSE06's gap, without excitons, local fields, phonons or spin–orbit coupling", "program": "dft", "known_error": "We have no test on magnets, and in our tests on 54 other crystals with direct gaps over 1.2 eV, it missed the refractive index measured below the gap by 3% on average."}, "notes": ["In a magnet one shift for all transitions is crude, and those within an ion's own shell, which colour many such crystals, are missing. Local fields would lower the index and the absorption most for light polarised perpendicular to its layers. In our tests on four layered semiconductors, that index less the one within the layers was 0.2 to 0.6 too high, so a large birefringence may be half the real one, and a small one many times too small or of the wrong sign. If p, d or f levels of I form a band edge, spin–orbit coupling mixes them, which can brighten a weak or forbidden transition, though not one that parity forbids, and can shrink the spread between polarisations.", "Spin–orbit coupling, which is left out, narrows the band gap by an estimated 0.06 eV, and may move the onsets by as much.", "The onsets share the error of HSE06's gap. In our tests on 44 magnetic insulators of 3d metals, HSE06 missed the measured gap, mostly an edge of absorption, by 0.7 eV on average, and was usually too wide.", "Coordinates of k are in the reciprocal axes of the conventional cell.", "The remaining notes are on the crystal's structure and ground state.", "Without a U, the gap in r²SCAN+rVV10 of a compound with moments on an open d shell can be several times too narrow.", "r²SCAN+rVV10 can choose the wrong magnetic order, or give one to a crystal that really has none."], "caution": "The crystal's structure or ground state is in some doubt; see the notes after the results.", "values": {"refractive_index_at_long_wavelengths": 2.71, "electronic_permittivity": 7.37, "refractive_index_at_589_nm": 3.15, "refractive_index_at_589_nm_by_polarisation": {"along a": 3.1, "along b": 3.54, "along c": 2.8}, "birefringence_at_long_wavelengths": 0.383, "birefringence_at_589_nm": 0.737, "abbe_number": null, "onset_of_direct_absorption_at_1_per_μm_eV": 1.58, "onset_above_band_gap_eV": 0.1, "onset_of_direct_absorption_at_10_per_μm_eV": 1.82, "direct_absorption_at_589_nm_per_μm": 7.5, "efficiency_of_an_ideal_solar_cell_0.5_μm_thick_by_direct_absorption_percent": 28.2}, "structure": {"cell": {"a": 3.609, "b": 4.729, "c": 8.406}, "sites": [["Cr", "1a", 0, 0, 0], ["Cr", "1d", 0.5, 0.5, 0.2385], ["S", "1b", 0, 0.5, 0.05], ["S", "1c", 0.5, 0, 0.1888], ["I", "1b", 0, 0.5, 0.4758], ["Br", "1c", 0.5, 0, 0.7901]], "relaxed_in": "r²SCAN+rVV10", "starting_structure": "a calculated one, made by putting other elements into a structure from the Materials Project or the Crystallography Open Database and relaxing it with the learned potential PET-OMat"}, "ground_state": {"method": "r²SCAN+rVV10", "program": "dft", "energy_above_hull_meV_per_atom": 9, "magnetic_order": "ferromagnetic", "kind_of_order_is_decided_in_this_method": false}, "notes_on_the_results": {"notes": ["Every transition is moved up by 0.72 eV, which makes the least direct gap 1.55 eV, as in HSE06. The band gap in HSE06 is 1.48 eV, and without phonons nothing is absorbed between the two.", "The transition across r²SCAN+rVV10's least direct gap, at the zone-boundary point k = (0, 0, 0.5), is weak: its Kane energy 2|p|²/m is 0.30 eV, as a mean over polarisations (0.00 along a, 0.90 along b and 0.00 along c). The first transition at that point whose mean Kane energy is 1 eV or more lies 0.76 eV higher.", "Some polarisation reaches 1 per μm at 1.55 eV, and at 2.17 eV all of them do, a spread of 0.62 eV. By axis, it is first reached at 1.87 eV along a, 1.55 eV along b and 2.17 eV along c.", "Up to 9 eV, the mean ε₂, smoothed by 0.1 eV, has peaks of 3.0 at 1.9 eV, 3.5 at 2.3 eV, 8.8 at 4.5 eV and 4.6 at 8.6 eV.", "Light of 589 nm lies above the direct gap, so the index there is the real part of a complex one, which we haven't tested and which can change fast with the wavelength. The mean index doesn't rise from 656 nm to 486, where it is 2.97 and 2.91, so it has no Abbe number.", "Sunlight (AM1.5G) offers 29.8 mA/cm² above the band gap of 1.48 eV, of which a film 500 nm thick on a mirror, with no reflection at its front, absorbs 26.0 by direct transitions. With only the radiative loss of a perfect absorber with that gap, a film's efficiency would be 28.2%.", "The remaining notes are on the crystal's structure and ground state.", "The magnetic order is undecided, since the lowest states are too close to rank with confidence.", "The gap depends on the order: in r²SCAN+rVV10 and on the same k-points, another state, with opposed spins and no net moment, has a gap that is 0.14 eV wider."]}, "run_times": {"this_property": ["HSE06 single point (6 atoms, 64 k-points, spin-polarised): 31 s on 16 vCPUs (Intel Xeon).", "r²SCAN+rVV10 single point with independent-particle optics (6 atoms, 280 k-points, 140-point k-mesh for the optics, 73 bands, k·p interpolation between the k-points, spin-polarised): 2.0 min on 4 vCPUs (Intel Xeon).", "r²SCAN+rVV10 single point with independent-particle optics (6 atoms, 280 k-points, 1 k-point for the optics, 20 empty bands, spin-polarised): 1.9 min on 4 vCPUs (Intel Xeon).", "Together these used 24 vCPU-minutes."]}}